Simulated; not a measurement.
{"formula": "TiFe2B4", "space_group": "Immm", "property": "orbital make-up of the electronic states", "method": {"name": "r²SCAN, with Löwdin's projections of the states", "program": "our DFT code", "known_error": "In our tests on 61 crystals, our DFT code and VASP agreed within 0.05 eV on a centre and 1 point on a share nine times in ten, but another choice of orbitals often changes a share by 10 to 60% of itself, and typically moves a centre by 0.1 eV, or by 0.3 for an early metal's d and 0.7 for a metal's p."}, "notes": ["Our DFT code projects the states on free atoms' orbitals, made orthogonal by Löwdin's method, and our own script averages over energy, so counts and shares are approximate.", "A shell's centre is the mean energy of the middle 80% of its filled states, over all its element's atoms, and its marks are the means around their 10% and 90% points. Its count includes its share of the bonds, so a formally empty shell has one too.", "Energies are from the Fermi level, and states are counted down to −12 eV, or −17 for Ti 3d and B 2p. A shell may have gaps between its marks, so its centre is a mean and needn't be a level. Weight in a distant band can pull a mark far out, and the centre too.", "Densities of states are of both spins, and are converged to about 5%, except beside narrow peaks and in dips. Those at the Fermi level are averaged over about 0.1 eV, so beside a steep edge they take in its tail.", "The rest of the states lies in shells that aren't named, such as most elements' outer s, or in no orbital, as between the atoms. Most metals' empty p shells aren't projected on, so their neighbours' counts and shares take in part of that weight.", "The remaining notes are on the crystal's structure and ground state.", "r²SCAN puts the magnetic metals Cr, Fe and Co too low in energy beside many of their compounds, so one that has been made can seem unstable, most of all where that element is among its competing phases.", "r²SCAN can give a metal moments that are too large, or that the real one lacks, and can choose the wrong order."], "caution": "The crystal's structure or ground state is in some doubt; see the notes after the results.", "values": {"filled_shells": {"Ti 3d": {"electrons_per_atom": 2.9, "centre_eV": -3.48, "lower_mark_eV": -8.8, "upper_mark_eV": -0.7}, "Fe 3d": {"electrons_per_atom": 6.7, "centre_eV": -3.32, "lower_mark_eV": -5.8, "upper_mark_eV": -1.1}, "B 2p": {"electrons_per_atom": 2.7, "centre_eV": -5.43, "lower_mark_eV": -10.1, "upper_mark_eV": -2.2}}, "states_at_the_fermi_level_per_eV_per_atom": 0.33, "mean_states_per_eV_per_atom_in_ranges_from_the_fermi_level": {"−1.5 to 0 eV": 0.29, "−0.3 to 0 eV": 0.33, "0 to 0.3 eV": 0.43, "0 to 1.5 eV": 0.52}, "shares_at_the_fermi_level_percent": {"Fe 3d": 59, "B 2p": 19, "Ti 3d": 18, "the rest": 4}, "states_at_the_fermi_level_per_eV_per_atom_of_its_element": {"Ti 3d": 0.42, "Fe 3d": 0.69, "B 2p": 0.11}}, "structure": {"cell": {"a": 2.98, "b": 3.082, "c": 12.741}, "sites": [["Ti", "2a", 0, 0, 0], ["Fe", "4j", 0.5, 0, 0.1888], ["B", "4i", 0, 0, 0.431], ["B", "4j", 0.5, 0, 0.3585]], "relaxed_in": "r²SCAN", "starting_structure": "a calculated one from the Alexandria database"}, "ground_state": {"method": "r²SCAN", "program": "our DFT code", "energy_above_hull_meV_per_atom": 55, "magnetic_order": "ferromagnetic", "kind_of_order_is_decided_in_this_method": false}, "notes_on_the_results": {"notes": ["Within 1.5 eV of the Fermi level the density of states, per eV and atom and averaged over about 0.1 eV, is highest (0.61) at +0.50 eV. Within 1.5 eV of the Fermi level it is lowest (0.25) at −0.55 eV.", "The remaining notes are on the crystal's structure and ground state.", "The magnetic order is undecided, since the lowest states are too close to rank with confidence."]}, "run_times": {"this_property": ["Our DFT code, r²SCAN single point with density of states (7 atoms, 12×12×12 k-mesh, 23×23×23 k-mesh for the density of states, spin-polarised): 52 s on 16 vCPUs (AMD EPYC)."]}}